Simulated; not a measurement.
{"formula": "Cs2LiVS4", "space_group": "Fddd", "property": "infrared spectrum", "method": {"name": "r²SCAN+rVV10, from the harmonic vibrations at Γ and the Born charges, with the response to a field in r²SCAN", "program": "dft", "known_error": "In our tests of r²SCAN on 200 measured infrared and Raman lines of 41 crystals, half of the frequencies were within 1.6% and nine in ten within 7%, soft ones worst, but no intensity was compared with a measurement."}, "notes": ["By symmetry, the optical modes are 4Ag + 6B1g + 7B2g + 7B3g, seen in Raman spectra alone; 5B1u + 6B2u + 6B3u, seen in infrared spectra alone; and 4Au, seen in neither.", "Only a few kinds of bond are examined in naming a mode's motion, so it may also stretch others.", "The lines are at their harmonic, transverse frequencies. Stability away from Γ wasn't calculated. Intensities are areas, averaged over directions and for a mole of the formula as it's written. A relative one has the largest as 100, and is null where symmetry forbids the line. Brackets give the direction of the field that is absorbed. Only the main shares of the kinetic energy are given.", "The remaining notes are on the crystal's structure and ground state.", "The gap in r²SCAN+rVV10 is typically 20 to 30% too narrow, by our tests."], "caution": "Some of these results are doubtful; see the notes after them.", "values": {"infrared_active_lines": 17, "strongest_line_cm-1": 434, "its_intensity_km_per_mol": 921, "total_intensity_km_per_mol": 1729, "highest_polar_longitudinal_frequency_cm-1": 519, "lines": [{"frequency_cm-1": 14, "symmetry": "B3g", "relative_intensity": null, "raman_active": true, "kinetic_energy": "Cs 80%, S 18%"}, {"frequency_cm-1": 32, "symmetry": "B2g", "relative_intensity": null, "raman_active": true, "kinetic_energy": "Cs 48%, S 35%"}, {"frequency_cm-1": 36, "symmetry": "B3g", "relative_intensity": null, "raman_active": true, "kinetic_energy": "Cs 47%, S 37%"}, {"frequency_cm-1": 40, "symmetry": "B2g", "relative_intensity": null, "raman_active": true, "kinetic_energy": "Cs 98%"}, {"frequency_cm-1": 43, "symmetry": "B2u (∥ b)", "relative_intensity": 0, "raman_active": false, "kinetic_energy": "Cs 92%"}, {"frequency_cm-1": 45, "symmetry": "B3u (∥ a)", "relative_intensity": 0, "raman_active": false, "kinetic_energy": "Cs 89%"}, {"frequency_cm-1": 61, "symmetry": "B1g", "relative_intensity": null, "raman_active": true, "kinetic_energy": "Cs 93%"}, {"frequency_cm-1": 64, "symmetry": "Ag", "relative_intensity": null, "raman_active": true, "kinetic_energy": "Cs 99%"}, {"frequency_cm-1": 73, "symmetry": "Au", "relative_intensity": null, "raman_active": false, "kinetic_energy": "Cs 99%"}, {"frequency_cm-1": 81, "symmetry": "B3u (∥ a)", "relative_intensity": 4, "raman_active": false, "kinetic_energy": "Cs 51%, S 32%, V 16%"}, {"frequency_cm-1": 83, "symmetry": "B1g", "relative_intensity": null, "raman_active": true, "kinetic_energy": "S 62%, V 26%", "motion": "shifts VS₄ groups"}, {"frequency_cm-1": 84, "symmetry": "B3g", "relative_intensity": null, "raman_active": true, "kinetic_energy": "Cs 58%, S 27%"}, {"frequency_cm-1": 86, "symmetry": "B2u (∥ b)", "relative_intensity": 8, "raman_active": false, "kinetic_energy": "Cs 44%, S 40%, V 16%"}, {"frequency_cm-1": 86, "symmetry": "B3u (∥ a)", "relative_intensity": 0, "raman_active": false, "kinetic_energy": "S 98%", "motion": "turns VS₄ groups"}, {"frequency_cm-1": 87, "symmetry": "B2g", "relative_intensity": null, "raman_active": true, "kinetic_energy": "Cs 48%, S 38%"}, {"frequency_cm-1": 90, "symmetry": "B1u (∥ c)", "relative_intensity": 8, "raman_active": false, "kinetic_energy": "Cs 41%, S 40%, V 17%", "motion": "shifts VS₄ groups"}, {"frequency_cm-1": 91, "symmetry": "B3g", "relative_intensity": null, "raman_active": true, "kinetic_energy": "S 85%, Cs 15%", "motion": "turns VS₄ groups"}, {"frequency_cm-1": 107, "symmetry": "B1g", "relative_intensity": null, "raman_active": true, "kinetic_energy": "S 89%", "motion": "turns VS₄ groups"}, {"frequency_cm-1": 108, "symmetry": "B1u (∥ c)", "relative_intensity": 0, "raman_active": false, "kinetic_energy": "S 89%", "motion": "turns VS₄ groups"}, {"frequency_cm-1": 128, "symmetry": "B2u (∥ b)", "relative_intensity": 0, "raman_active": false, "kinetic_energy": "S 86%", "motion": "turns VS₄ groups"}, {"frequency_cm-1": 129, "symmetry": "B2g", "relative_intensity": null, "raman_active": true, "kinetic_energy": "S 86%", "motion": "turns VS₄ groups"}, {"frequency_cm-1": 174, "symmetry": "Ag", "relative_intensity": null, "raman_active": true, "kinetic_energy": "S 99%", "motion": "bends VS₄ groups"}, {"frequency_cm-1": 177, "symmetry": "Au", "relative_intensity": null, "raman_active": false, "kinetic_energy": "S 100%", "motion": "bends VS₄ groups"}, {"frequency_cm-1": 191, "symmetry": "B1u (∥ c)", "relative_intensity": 0, "raman_active": false, "kinetic_energy": "S 78%, V 19%", "motion": "bends VS₄ groups"}, {"frequency_cm-1": 193, "symmetry": "B1g", "relative_intensity": null, "raman_active": true, "kinetic_energy": "S 77%, V 20%", "motion": "bends VS₄ groups"}, {"frequency_cm-1": 193, "symmetry": "B2u (∥ b)", "relative_intensity": 0, "raman_active": false, "kinetic_energy": "S 79%, V 19%", "motion": "bends VS₄ groups"}, {"frequency_cm-1": 195, "symmetry": "B2g", "relative_intensity": null, "raman_active": true, "kinetic_energy": "S 79%, V 20%", "motion": "bends VS₄ groups"}, {"frequency_cm-1": 230, "symmetry": "Ag", "relative_intensity": null, "raman_active": true, "kinetic_energy": "S 100%", "motion": "bends VS₄ groups"}, {"frequency_cm-1": 231, "symmetry": "Au", "relative_intensity": null, "raman_active": false, "kinetic_energy": "S 100%", "motion": "bends VS₄ groups"}, {"frequency_cm-1": 239, "symmetry": "B3u (∥ a)", "relative_intensity": 0, "raman_active": false, "kinetic_energy": "S 85%", "motion": "bends VS₄ groups"}, {"frequency_cm-1": 241, "symmetry": "B3g", "relative_intensity": null, "raman_active": true, "kinetic_energy": "S 84%, V 15%", "motion": "bends VS₄ groups"}, {"frequency_cm-1": 320, "symmetry": "B1u (∥ c)", "relative_intensity": 0, "raman_active": false, "kinetic_energy": "Li 77%, S 19%"}, {"frequency_cm-1": 320, "symmetry": "B1g", "relative_intensity": null, "raman_active": true, "kinetic_energy": "Li 77%, S 19%"}, {"frequency_cm-1": 336, "symmetry": "B2u (∥ b)", "relative_intensity": 0, "raman_active": false, "kinetic_energy": "Li 80%, S 15%"}, {"frequency_cm-1": 336, "symmetry": "B2g", "relative_intensity": null, "raman_active": true, "kinetic_energy": "Li 80%, S 16%"}, {"frequency_cm-1": 417, "symmetry": "Au", "relative_intensity": null, "raman_active": false, "kinetic_energy": "S 100%", "motion": "stretches V–S symmetrically"}, {"frequency_cm-1": 417, "symmetry": "Ag", "relative_intensity": null, "raman_active": true, "kinetic_energy": "S 100%", "motion": "stretches V–S symmetrically"}, {"frequency_cm-1": 434, "symmetry": "B3u (∥ a)", "relative_intensity": 100, "raman_active": false, "kinetic_energy": "Li 53%, S 28%, V 19%"}, {"frequency_cm-1": 436, "symmetry": "B3g", "relative_intensity": null, "raman_active": true, "kinetic_energy": "Li 55%, S 27%, V 18%"}, {"frequency_cm-1": 497, "symmetry": "B2u (∥ b)", "relative_intensity": 37, "raman_active": false, "kinetic_energy": "V 48%, S 45%", "motion": "stretches V–S antisymmetrically"}, {"frequency_cm-1": 501, "symmetry": "B1u (∥ c)", "relative_intensity": 28, "raman_active": false, "kinetic_energy": "V 48%, S 46%", "motion": "stretches V–S antisymmetrically"}, {"frequency_cm-1": 501, "symmetry": "B2g", "relative_intensity": null, "raman_active": true, "kinetic_energy": "V 48%, S 46%", "motion": "stretches V–S antisymmetrically"}, {"frequency_cm-1": 517, "symmetry": "B1g", "relative_intensity": null, "raman_active": true, "kinetic_energy": "S 48%, V 46%", "motion": "stretches V–S antisymmetrically"}, {"frequency_cm-1": 518, "symmetry": "B3u (∥ a)", "relative_intensity": 0, "raman_active": false, "kinetic_energy": "Li 43%, V 36%, S 21%"}, {"frequency_cm-1": 521, "symmetry": "B3g", "relative_intensity": null, "raman_active": true, "kinetic_energy": "Li 41%, V 37%, S 22%", "motion": "stretches V–S antisymmetrically"}]}, "structure": {"origin_choice": 2, "cell": {"a": 5.831, "b": 13.601, "c": 24.207}, "sites": [["Cs", "16g", 0.125, 0.125, 0.4475], ["Li", "8a", 0.125, 0.125, 0.125], ["V", "8b", 0.125, 0.125, 0.625], ["S", "32h", 0.0921, 0.2847, 0.9257]], "relaxed_in": "r²SCAN+rVV10", "starting_structure": "a measured one from the Crystallography Open Database"}, "ground_state": {"method": "r²SCAN+rVV10", "program": "dft", "energy_above_hull_meV_per_atom": 0, "magnetic_order": "none"}, "notes_on_the_results": {"notes": ["The Born charges, as means over directions and each element's atoms, are 1.33 for Cs, 0.71 for Li, 2.14 for V and −1.38 for S. A line's dipole needn't follow from the mean Born charges, since their principal values run from 0.23 to 1.63 for Li, from 1.68 to 2.66 for V and from −2.64 to −0.63 for S.", "The lowest vibration at Γ, at 14 cm⁻¹, is too near zero to tell whether the crystal would distort."]}, "run_times": {"this_property": ["r²SCAN+rVV10 finite-difference Γ-point phonons with their ground state (16 atoms, 40 k-points): 48 s on 16 vCPUs (AMD EPYC).", "r²SCAN DFPT permittivity and Born charges with their ground state (16 atoms, 40 k-points, further k-points of its own for the field's response): 20 s on 16 vCPUs (AMD EPYC).", "Together these used 18 vCPU-minutes."]}}